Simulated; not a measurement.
{"formula": "RbBiCuBr6", "space_group": "P1", "property": "band gap", "method": {"name": "HSE06, without phonons or spin–orbit coupling", "program": "dft", "known_error": "In our tests on 44 magnetic insulators of 3d metals, HSE06 missed the measured gap, mostly an edge of absorption, by 0.7 eV on average, and was usually too wide."}, "notes": ["Whether the gap is direct is judged in the zone of the magnetic cell, which is twice as large as the crystal's primitive cell and folds its bands.", "Spin–orbit coupling, which is left out, may narrow this gap.", "In our tests on 266 insulators with bismuth, it took 0.45 eV off the gap in the median, and up to 1.7.", "HSE06 with spin–orbit coupling isn't set up here for magnets.", "The remaining notes are on the crystal's structure and ground state.", "r²SCAN binds monovalent Cu in halides too weakly against divalent Cu and the metal, by 0.3 to 0.5 eV for each Cu atom in our tests against measurement. So it makes the real CuCl, CuBr and CuI unstable, and halides with less Cu too stable.", "r²SCAN+rVV10 can choose the wrong magnetic order, or give one to a crystal that really has none."], "caution": "The crystal's structure or ground state is in some doubt; see the notes after the results.", "values": {"band_gap_eV": 1.85, "gap_type": "indirect, but nearly direct", "least_direct_gap_eV": 1.87, "band_gap_with_spin_orbit_eV": null, "sizes_of_the_largest_moments_within_atomic_spheres_μB": {"Cu": 0.59}}, "structure": {"cell": {"a": 6.86, "b": 6.906, "c": 7.244, "alpha": 93.34, "beta": 96.24, "gamma": 112.51}, "sites": [["Rb", "1a", 0, 0, 0], ["Bi", "1a", 0.3779, 0.6582, 0.5079], ["Cu", "1a", 0.7466, 0.3294, 0.4622], ["Br", "1a", 0.0157, 0.5881, 0.2425], ["Br", "1a", 0.0585, 0.3202, 0.6585], ["Br", "1a", 0.4259, 0.9672, 0.7859], ["Br", "1a", 0.454, 0.3509, 0.2542], ["Br", "1a", 0.6642, -0.0266, 0.3121], ["Br", "1a", 0.7037, 0.5552, 0.7152]], "relaxed_in": "r²SCAN+rVV10", "starting_structure": "a calculated one from the Alexandria database"}, "ground_state": {"method": "r²SCAN+rVV10", "program": "dft", "energy_above_hull_meV_per_atom": 57, "band_gap_eV": 0.92, "band_gap_with_spin_orbit_eV": 0.85, "magnetic_order": "antiferromagnetic", "kind_of_order_is_decided_in_this_method": false}, "notes_on_the_results": {"notes": ["The remaining notes are on the crystal's structure and ground state.", "The magnetic order is undecided, since the lowest states are too close to rank with confidence.", "The gap depends on the order: in r²SCAN+rVV10 and on the same k-points, another state, with a net moment of 1.0 μB per formula unit, has a gap that is 0.12 eV narrower."]}, "run_times": {"this_property": ["HSE06 single point with band energies (18 atoms, 18 k-points, bands at 7 k-points, spin-polarised): 66 s on 32 vCPUs (Intel Xeon)."]}}